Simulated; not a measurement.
{"formula": "YSc2Sb", "space_group": "Cmcm", "property": "Bader charges", "method": {"name": "r²SCAN+rVV10, with Bader's analysis of the density", "program": "our DFT code", "known_error": "In our tests on over 100 crystals, our DFT code's and VASP's mean charges of an element differed by 0.01 e in the median, and by about 0.3 e at most, in perchlorates, where our DFT code's match a calculation with all the electrons."}, "notes": ["A Bader charge is not an oxidation state: in a salt it's usually smaller, and in an alloy it also counts how the atoms share the space.", "Our own script averages the atoms' charges, and gives any maximum of the density on a bond between two like atoms of a non-metal or metalloid to those atoms.", "Electrons between the atoms, as in an electride, count as an atom's unless the density has a maximum there.", "The values leave out spin–orbit coupling.", "The remaining notes are on the crystal's structure and ground state.", "r²SCAN+rVV10 can give a metal moments that are too large, or that the real one lacks, and can choose the wrong order."], "caution": "Some of these results are doubtful; see the notes after them.", "structure": {"cell": {"a": 4.312, "b": 21.345, "c": 4.407}, "sites": [["Y", "4c", 0, 0.1934, 0.25], ["Sc", "4c", 0, 0.5577, 0.25], ["Sc", "4c", 0, 0.9445, 0.25], ["Sb", "4c", 0, 0.3406, 0.25]], "relaxed_in": "r²SCAN+rVV10", "starting_structure": "a calculated one from the Alexandria database"}, "values": {"mean_charges_e": {"Y": 1.48, "Sc": null, "Sb": -2.27}, "mean_basin_volumes_Å3": {"Y": 18.8, "Sc": 18.9, "Sb": 41.8}, "electrons_outside_the_atoms_per_formula_unit": null}, "ground_state": {"method": "r²SCAN+rVV10", "program": "our DFT code", "energy_above_hull_meV_per_atom": 16, "magnetic_order": "antiferromagnetic"}, "notes_on_the_results": {"notes": ["The density has maxima away from the nuclei, whose 0.39 electrons per formula unit belong to no atom.", "Some are so faint that a small change of the density could remove them. Sc has +0.59 e with them and about +0.39 without, so its charge is not settled.", "The basins leave out 3% of the cell, where the density is under 0.001 electrons per bohr³ or belongs to no atom."]}, "run_times": {"this_property": ["Our DFT code, r²SCAN+rVV10 single point with Bader charges (16 atoms, 240 k-points, spin-polarised): 2.0 min on 16 vCPUs (AMD EPYC)."]}}